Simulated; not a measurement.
{"film": "amorphous In–Ga–Zn oxide (In:Ga:Zn = 3:2:1)", "defect": "an oxygen vacancy", "method": "Plane-wave PAW DFT in VASP 6.6.1, with the potentials In_d, Ga_d_GW, Zn, O and H, at 450 eV, in a periodic amorphous cell of about 72 metal atoms, made self-consistent at the one k-point (¼, ¼, ¼). Each run begins with a rough one in PBEsol, which in a charged cell gives a BRMIX warning, as it starts from neutral atoms. Every run is a single point at a structure that r²SCAN relaxed in our DFT code, in a cell that a learned potential had quenched. A defect's structure is a minimum from a search about one site. It needn't be the lowest there, nor its charge the stable one. The cell has one defect for about 100 O, and a uniform background cancels any charge. Its O are matched to the perfect film's by the least movement, which also names any vacant site, and a distance from the defect is from the nearest of that site and its H. r²SCAN and LAK are meta-GGAs, and HSE06 is a screened hybrid. A hyperfine coupling, as ESR or ENDOR sees it, is between the cell's one unpaired electron and a nucleus, with the atoms at rest, scalar relativity and no spin–orbit coupling. It has an isotropic (Fermi contact) part and a dipolar one, and its principal values include both. The core's polarisation is included for O, and left out for the metals. The nuclear g-factors are 5.586 for ¹H, −0.758 for ¹⁷O, 1.231 for ¹¹⁵In, 1.344 for ⁶⁹Ga and 0.350 for ⁶⁷Zn, from PySCF's table. An atom's spin is that within its own sphere, so the atoms' spins add up to less than one, and H's small sphere holds only about 37% of a neutral H atom's. The spread is the share of the atoms over which the spin lies, by the participation ratio of their spins' sizes. The pattern's standard deviation is that in field of all the ESR lines together, resolved splittings included, from the couplings of all the cell's In, Ga and H, taken as those isotopes, over all directions, at a g of 2 and in a much greater field. It isn't one line's width, and where one nucleus gives most of it, ESR may see separate lines. In, Ga and Zn count as bonded to O within 2.65, 2.35 and 2.5 Å, and to H within 2.45, 2.2 and 2.25, and H to O within 1.3.", "film's_making": "The film is modelled by 8 cubic, periodic and stoichiometric cells of 174 atoms, with no surface and no hydrogen of their own. A learned potential cooled each from a melt, at 10 K/ps from 1,900 to 700 K, at no pressure. r²SCAN relaxed the cells to zero pressure, though a cube keeps a shear stress of about 1 GPa, and aged them: it put a vacancy (neutral, and +2) or a proton at each O, or a hydride beside each metal atom, relaxed, undid that and relaxed again, and kept any form that was over 0.04 eV lower with no O–O or metal–metal bond. A wider search can still find lower ones. A sputtered or ALD film isn't made so, and its structure may differ.", "known_errors": "Such a form is almost never the stable one, and many sites have none. Of about 2,100, 99% lay over the mean of the two neighbouring charges in HSE06, and a neutral H atom by 1.7 to 3.2 eV. In eight small radicals in r²SCAN, each element's largest principal values were on average within 3% of those of PySCF with all electrons. In another, whose spin lies in a p orbital of O, r²SCAN's isotropic part there was 50% too large, and HSE06's 4%. At a Zn with spin in its d shell, the core's term that is left out can exceed the isotropic coupling. In six defects' cells in r²SCAN, four k-points moved the largest isotropic coupling by at most 3%, though in three the gap closed, so a larger cell, which wasn't tried, might not hold the electron so. LAK's and HSE06's values are at r²SCAN's structure, and would differ at their own. No second code has repeated a film.", "lab_check": "Against the largest principal values at ten nuclei, of interstitial Zn in ZnSe, H in CaF₂, muonium in MgO and the radicals ZnH, GaO and InO, HSE06's median miss was 5%, with eight within 30%, which passes our bars of 15% and three quarters. r²SCAN's was 5%, and LAK's 6%. But the only Ga and In among them, in GaO and InO, were 46 and 68% too small in HSE06, 30 and 44% in r²SCAN, and 10 and 12% in LAK. We found no measured coupling of a vacancy, or in a film.", "series": "Hyperfine couplings: oxygen vacancies in amorphous In–Ga–Zn oxide (In:Ga:Zn = 3:2:1)", "cell": {"name": "cell 1, site 157", "atoms_with_no_defect": "In36 Ga24 Zn12 O102", "side_Å": 13.07, "film's_density_g/cm³": 6.15}, "charge": "+1", "metals_about_the_vacant_site_in_the_perfect_film": "In2GaZn", "atoms_within_4_Å_of_the_defect_or_described_below,_by_their_numbers_in_this_cell,_xyz_in_Å": "the vacant site: 0.00 0.00 0.00; Ga 48: -1.73 0.89 0.35; Zn 70: 1.07 0.49 -2.26; In 17: -0.10 -2.61 0.71; O 133: 2.30 1.42 -1.00; O 73: -1.96 0.73 2.17; In 7: 2.30 1.74 1.04; O 151: 1.22 1.06 2.61; O 85: -1.55 -0.62 -2.58; O 110: 1.75 -2.08 1.44; O 77: -2.09 -2.34 0.35; O 153: -2.00 2.36 -0.73; O 99: -0.59 -1.79 2.66; O 137: -3.39 0.11 -0.10; O 118: 1.29 -1.31 -2.91; O 127: -0.01 1.73 -3.17; In 19: -2.96 -1.57 -1.39; In 12: 1.29 -0.88 3.32; O 79: -0.50 -3.21 -1.85; Zn 68: -0.73 3.11 -1.97; Ga 47: -0.40 -1.97 -3.22; In 35: -3.98 3.21 -0.70; In 10: -2.90 2.32 3.08", "about_this_form": ["In r²SCAN this form's highest filled level lies over the conduction edge or within 0.6 eV of it, so in a larger cell the band may take its electrons."], "electrons": "one more than O²⁻, OH⁻, H⁻ and H₂ need", "spin's_spread": {"r²SCAN": 0.036, "LAK": 0.038, "HSE06": 0.03}, "atom_with_the_most_spin_in_its_sphere": {"r²SCAN": "Ga 48", "LAK": "Ga 48", "HSE06": "Ga 48"}, "nuclei,_which_are_any_H_and_the_atoms_with_the_most_spin_or_contact_density": [{"nucleus": "⁶⁹Ga of atom 48", "neighbours": "O at 1.84, 1.84 and 1.88 Å; nearest metal Ga at 3.03 Å", "from_the_defect_Å": 1.98, "in_the_perfect_film": "O at 1.84, 1.85, 1.88 and 1.89 Å; nearest metal Ga at 3.03 Å", "moved_from_there_Å": 0.11, "spin_in_s,_p_and_d": {"r²SCAN": "0.102 0.097 0.007", "LAK": "0.104 0.095 0.006", "HSE06": "0.105 0.099 0.009"}, "isotropic_coupling_MHz": {"r²SCAN": 1967, "LAK": 2034, "HSE06": 2012}, "principal_values_MHz": {"r²SCAN": [1904, 1908, 2088], "LAK": [1969, 1971, 2163], "HSE06": [1947, 1951, 2137]}}, {"nucleus": "¹⁷O of atom 153", "neighbours_(and_how_many_O_each_metal_has)": "Ga at 1.84 Å (3 O), Zn at 1.93 Å (4 O), In at 2.15 Å (5 O)", "from_the_defect_Å": 3.18, "in_the_perfect_film": "Ga at 1.85 Å (4 O), Zn at 1.95 Å (4 O), In at 2.16 Å (5 O)", "moved_from_there_Å": 0.1, "spin_in_s,_p_and_d": {"r²SCAN": "0.008 0.041 0.000", "LAK": "0.008 0.047 0.000", "HSE06": "0.008 0.040 0.000"}, "isotropic_coupling_MHz": {"r²SCAN": -72.2, "LAK": -72.7, "HSE06": -74.7}, "principal_values_MHz": {"r²SCAN": [-63.5, -63.9, -89.3], "LAK": [-63.9, -64.3, -89.7], "HSE06": [-65.7, -66.3, -92.2]}}, {"nucleus": "¹⁷O of atom 73", "neighbours_(and_how_many_O_each_metal_has)": "Ga at 1.84 Å (3 O), In at 2.05 Å (6 O), In at 2.28 Å (6 O)", "from_the_defect_Å": 3.01, "in_the_perfect_film": "Ga at 1.84 Å (4 O), In at 2.04 Å (6 O), In at 2.28 Å (6 O)", "moved_from_there_Å": 0.03, "spin_in_s,_p_and_d": {"r²SCAN": "0.007 0.036 0.000", "LAK": "0.007 0.042 0.000", "HSE06": "0.007 0.035 0.000"}, "isotropic_coupling_MHz": {"r²SCAN": -59.9, "LAK": -61.3, "HSE06": -62.1}, "principal_values_MHz": {"r²SCAN": [-52.0, -52.5, -75.2], "LAK": [-52.9, -53.6, -77.4], "HSE06": [-54.3, -54.6, -77.3]}}, {"nucleus": "¹¹⁵In of atom 35", "neighbours": "O at 2.08, 2.15, 2.21, 2.21 and 2.26 Å; nearest metal Zn at 3.33 Å", "from_the_defect_Å": 5.16, "in_the_perfect_film": "O at 2.09, 2.16, 2.22, 2.24 and 2.27 Å; nearest metal Ga at 3.34 Å", "moved_from_there_Å": 0.09, "spin_in_s,_p_and_d": {"r²SCAN": "0.011 0.004 0.001", "LAK": "0.011 0.005 0.001", "HSE06": "0.011 0.005 0.001"}, "isotropic_coupling_MHz": {"r²SCAN": 340, "LAK": 293, "HSE06": 315}, "principal_values_MHz": {"r²SCAN": [335, 336, 350], "LAK": [288, 288, 303], "HSE06": [310, 310, 325]}}, {"nucleus": "¹¹⁵In of atom 17", "neighbours": "O at 2.03, 2.06, 2.14 and 2.17 Å; nearest metal In at 3.16 Å", "from_the_defect_Å": 2.7, "in_the_perfect_film": "O at 2.03, 2.08, 2.12, 2.33 and 2.36 Å; nearest metal In at 3.28 Å", "moved_from_there_Å": 0.38, "spin_in_s,_p_and_d": {"r²SCAN": "0.005 0.003 0.003", "LAK": "0.004 0.002 0.003", "HSE06": "0.005 0.003 0.003"}, "isotropic_coupling_MHz": {"r²SCAN": 151, "LAK": 110, "HSE06": 141}, "principal_values_MHz": {"r²SCAN": [147, 147, 160], "LAK": [106, 106, 119], "HSE06": [136, 136, 151]}}, {"nucleus": "¹¹⁵In of atom 10", "neighbours": "O at 2.03, 2.05, 2.17, 2.21, 2.31 and 2.47 Å; nearest metal In at 3.07 Å", "from_the_defect_Å": 4.82, "in_the_perfect_film": "O at 2.04, 2.04, 2.17, 2.20, 2.34 and 2.49 Å; nearest metal In at 3.07 Å", "moved_from_there_Å": 0.04, "spin_in_s,_p_and_d": {"r²SCAN": "0.006 0.002 0.000", "LAK": "0.006 0.002 0.000", "HSE06": "0.006 0.002 0.000"}, "isotropic_coupling_MHz": {"r²SCAN": 182, "LAK": 155, "HSE06": 171}, "principal_values_MHz": {"r²SCAN": [179, 180, 186], "LAK": [152, 152, 160], "HSE06": [169, 169, 176]}}], "ESR_pattern's_standard_deviation_mT": {"whole": {"r²SCAN": 91.1, "LAK": 89.9, "HSE06": 90.9}, "without_the_nucleus_that_adds_most": {"r²SCAN": 46.0, "LAK": 38.4, "HSE06": 42.3}}, "run_times": ["r²SCAN single point with spin, and hyperfine couplings, in VASP (173 atoms): 2,999 s on 16 vCPUs (AMD EPYC).", "LAK single point with spin, and hyperfine couplings, in VASP (173 atoms): 2,030 s on 16 vCPUs (AMD EPYC).", "HSE06 single point with spin, and hyperfine couplings, in VASP (173 atoms): 3,787 s on 32 vCPUs (Intel Xeon)."]}